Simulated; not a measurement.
{"property": "capture of carriers at a defect's level", "host": "monoclinic HfO₂", "formula": "HfO2", "space_group": "P2_1/c", "defect": "Re on a site of Hf", "symbol": "Re_Hf", "level": "(0/-1)", "series": ["Capture at the levels of Re_Hf in monoclinic HfO₂", "Capture at the (0/-1) level of Re_Hf in monoclinic HfO₂, alone and with a neighbouring defect", "Capture at the (0/-1) level of defects on a site of Hf in monoclinic HfO₂", "Capture at the (0/-1) level of Re on a cation's site, in several hosts"], "method": "Every value is calculated by DFT, and not measured, in our plane-wave PAW DFT code. Each is under its method's name: the screened hybrid HSE06; DD-r²SCAN, which is r²SCAN with a share of 1/ε∞ = 0.22 of unscreened exact exchange; the middle-range hybrid HISS; or plain r²SCAN, whose gap is too narrow. The cell has 144 sites, on r²SCAN's lattice, with one mean-value k-point and smooth cutoffs centred on 510 eV (HSE06 and HISS) and 540 eV (DD-r²SCAN and r²SCAN). Each charge's start came from a search of many sites, shapes and spins in r²SCAN and HSE06. HSE06 relaxed those starts. To find two states that a downhill path joins, one charge's structure is then given the other charge and relaxed. Each method relaxed both states at those spins, and followed each along the line through the minima, with closed shells kept unpolarised. Lower electronic states were searched for at both minima's structures, and not at the other points. The points take a looser SCF tolerance than the default, which moved a test's energy by under 0.2 meV. Where the carrier leaves its orbital on the defect, the difference of the two curves is extended as a straight line. Levels have Kumagai and Oba's correction (Phys. Rev. B 89, 195205), and count from that method's own band edges. The ions beyond the cell are added, as a second vibration that a point charge displaces, to the relaxation energies, Huang–Rhys factors, light, barriers and cross-sections. Cross-sections follow Alkauskas, Yan and Van de Walle (Phys. Rev. B 90, 075202), on each method's anharmonic curves. All take HSE06's electron–phonon coupling with the bands within 26 meV of the edge, uncorrected for the cell's charge, and a point charge's Sommerfeld factor at HSE06's harmonic mean mass. That analysis is by our own code. There is no spin–orbit coupling, dispersion term, vibrational entropy or narrowing of the gap by vibrations.", "lab_check": {"result": "This kind missed most of the marks that were set before it was compared with measurements. Only its levels passed. The figures are HSE06's, mostly for Si, Ge and GaN, and no gate oxide or silicon nitride was checked.", "levels": "Passed in HSE06 and DD-r²SCAN, and missed in the other two. 55 of 57 were found, and missed by 0.13 eV on average (10% of the gap), and by up to 0.67. DD-r²SCAN's missed by 0.13, HISS's by 0.18 and r²SCAN's by 0.28. Differences within a host missed by 0.14 eV, which is 90% of their mean size, though those over 0.2 eV had the right sign in 93% of pairs. The only three in oxides (Ga₂O₃ and ZnO) were all about 0.4 eV too shallow (34 to 71% of their depth). HSE06's gaps of GaN and AlN are 8% too narrow, and the other hybrids' 5 to 16% too wide. Oxides' gaps may be further off.", "relaxation_energies": "Missed. 20 were too large by 0.17 eV on average (53% of the measured mean), as an offset and not a factor, and the other hybrids' were larger still. In GaN about 0.07 eV of that comes from how the measured ones are defined. Changes within a host were good to 28%, and those over 0.1 eV had the right sign in 96% of pairs. Ten phonon energies were 37% too low, largely as they leave out the ions beyond the cell.", "light": "Missed. All 16 energies were too low, by 0.45 eV on average (17%; DD-r²SCAN's missed by 12% and HISS's by 11%) and by up to 1.3 in ZnO, though changes over 0.2 eV within a host all had the right sign. Ten widths in GaN were within 11% on average, but their order was unreliable.", "cross_sections": "Missed badly. 30 of 44 got a value. The 16 that release under three times their relaxation energy were off by a median factor of 10, and by up to 10⁵. The other 14 were off by a median factor of about 6,000, and by up to 10¹⁰ or more, nearly all too low, as were all 7 at attractive centres.", "barriers": "Missed. The cross-sections' own had a value for only 11, which missed by 0.02 eV on average, or as much as their size. Of the 16 classical barriers on the curves, 8 were under 0.1 eV, and the rest were 0.12 to 2.3 eV. So a high barrier or a small cross-section here doesn't show that the real capture is slow."}, "known_error": "A random sample, of 69 levels of 25 defects, was repeated in HSE06 in a cell about twice as large, at one k-point. In gaps over 2 eV the levels moved by 0.3% of the gap on average, the relaxation energies by 1.5% of their mean and the barriers by 5% of theirs. In narrower gaps those were 1.3%, 7% and 27%, the last mostly in a few cases. Cross-sections typically moved under twofold, but at worst by over 10⁵ (in Ge). By the later, fuller set of those repeats, about one in nine distances between the minima, and one in seven Huang–Rhys factors, moved by 10% or more. Searching 26 crossings in all coordinates changed their barriers by about 20% of their mean, and lowered 5 by over 0.1 eV. In a small cell, VASP's HSE06 repeated 172 sums of the two relaxation energies to 0.3% of their mean in the wider gaps, and to 0.5% in the narrower. In one more it ended in another electronic state, and was 55% higher. A barrier that rests on an extended curve is rough. Searching 47 defects again, with three times the random moves, found a state that was over 0.1 eV lower at 5 of their 154 stable charges (3%), all in oxides.", "definitions": "Q is the mass-weighted distance along the straight line from the higher charge's minimum (x = 0) to the lower's (x = 1). A charge's relaxation energy is its energy at the other's structure above its own minimum. Its phonon energy is from the cell's curvature along Q about that minimum, and its Huang–Rhys factor counts the phonons in its relaxation. A barrier on the curves is the least classical energy at which the two states meet, with the carrier at its band's edge. Tunnelling or a crossing off the line can make a real activation energy far lower, and a repulsive centre's field adds to it. Marcus's is (released − λ)²/4λ, for the mean relaxation energy λ, where the two are within twofold. A capture is inverted if it releases more than the final charge's relaxation energy. Light's energies are vertical ones, between the level and that band's edge. They're given where they lie in the gap and both charges keep the carrier on the defect, and don't show that it glows. A width is at half height, for a Gaussian. It takes one vibration along the line for all those in the cell, and so is narrower than they would give wherever soft and stiff ones both take part. A cross-section is for direct capture by many phonons alone, into one final structure, and is the coefficient over √(3kT/m), with the density-of-states mass. It leaves out capture through excited or hydrogen-like states, other vibrations, Auger capture and light, so a real one can be far larger. The carrier is taken to be in its band, though many oxides trap holes by themselves. A host's atom between the sites, with an empty site beside it, has sometimes just swung aside by about 1 Å, with its bonds whole. A small v is a vacancy.", "notes_with_values_in_HSE06_unless_they_name_another_method": ["In this host HSE06 traps a hole with no defect, about 0.11 eV from its band's edge. So a defect binds one only by as much as its level is deeper than that."], "band_gap_eV": {"HSE06": 5.72, "DD-r²SCAN": 6.58, "HISS": 6.58, "r²SCAN": 4.59}, "level_above_valence_band_eV": {"HSE06": 4.66, "DD-r²SCAN": 5.16, "HISS": 5.26, "r²SCAN": 3.93}, "distance_between_the_minima_u½Å": {"HSE06": 1.54, "DD-r²SCAN": 1.52, "HISS": 1.49, "r²SCAN": 1.56}, "longest_move_of_an_atom_Å": {"HSE06": 0.14, "DD-r²SCAN": 0.14, "HISS": 0.14, "r²SCAN": 0.15}, "part_of_each_relaxation_energy_from_ions_beyond_the_cell_eV": 0.28, "states": [{"charge": 0, "net_spin_μB": 3, "structure_in_HSE06": "One Re lies on a 7-fold site of Hf, with 6 O at 1.95 to 2.14 Å.", "relaxation_energy_eV": {"HSE06": 0.85, "DD-r²SCAN": 0.89, "HISS": 0.93, "r²SCAN": 0.78}, "phonon_energy_meV": {"HSE06": 46, "DD-r²SCAN": 48, "HISS": 50, "r²SCAN": 42}, "Huang_Rhys_factor": {"HSE06": 16.0, "DD-r²SCAN": 16.0, "HISS": 16.0, "r²SCAN": 15.0}}, {"charge": -1, "net_spin_μB": 2, "structure_in_HSE06": "One Re lies on a 7-fold site of Hf, with 6 O at 2.01 to 2.22 Å.", "relaxation_energy_eV": {"HSE06": 0.81, "DD-r²SCAN": 0.85, "HISS": 0.9, "r²SCAN": 0.7}, "phonon_energy_meV": {"HSE06": 43, "DD-r²SCAN": 45, "HISS": 48, "r²SCAN": 39}, "Huang_Rhys_factor": {"HSE06": 16.0, "DD-r²SCAN": 16.0, "HISS": 16.0, "r²SCAN": 14.0}}], "electron_capture": {"reaction": "Re_Hf(0) + e⁻ → Re_Hf(-1)", "centre": "neutral", "energy_released_eV": {"HSE06": 1.06, "DD-r²SCAN": 1.42, "HISS": 1.32, "r²SCAN": 0.66}, "barrier_on_the_curves_eV": {"HSE06": 0.02, "HISS": 0.05, "r²SCAN": 0.0}, "Marcus's_barrier_eV": {"HSE06": 0.02, "DD-r²SCAN": 0.09, "HISS": 0.04, "r²SCAN": 0.0}, "emitted_light_eV": {"HSE06": 0.25, "DD-r²SCAN": 0.57, "HISS": 0.42}, "absorbed_light_that_frees_the_carrier_eV": {"HSE06": 1.91, "DD-r²SCAN": 2.31, "HISS": 2.25, "r²SCAN": 1.43}, "direct_multiphonon_cross_section_at_300_K_cm²": {"HSE06": 3.3e-15, "DD-r²SCAN": 5.4e-16, "HISS": 1.5e-15, "r²SCAN": 5.4e-15}, "its_range_among_the_hybrids_in_decades": 0.8, "in_HSE06": {"coupling_eV_per_u½Å": 0.027, "coupling_taken_at": "Re_Hf(-1)", "Sommerfeld_factor_at_300_K": 1.0, "coefficient_at_300_K_cm³_per_s": 3.1e-08, "cross_section_cm²": {"150 K": 4.4e-15, "450 K": 2.8e-15}, "its_activation_energy_near_300_K_eV": -0.01}}, "hole_capture": {"reaction": "Re_Hf(-1) + h⁺ → Re_Hf(0)", "centre": "attractive", "energy_released_eV": {"HSE06": 4.66, "DD-r²SCAN": 5.16, "HISS": 5.26, "r²SCAN": 3.93}, "barrier_on_the_curves_eV": {"HSE06": "over 2.5", "DD-r²SCAN": "over 2.5", "HISS": "over 2.5", "r²SCAN": "over 2.5"}, "Marcus's_barrier_eV": {"HSE06": "over 2.5", "DD-r²SCAN": "over 2.5", "HISS": "over 2.5", "r²SCAN": "over 2.5"}, "emitted_light_eV": {"HSE06": 3.81, "DD-r²SCAN": 4.27, "HISS": 4.33, "r²SCAN": 3.15}, "its_width_at_0_K_eV": {"HSE06": 0.52, "DD-r²SCAN": 0.54, "HISS": 0.55, "r²SCAN": 0.5}, "absorbed_light_that_frees_the_carrier_eV": {"HSE06": 5.47, "DD-r²SCAN": 6.01, "HISS": 6.16}, "doubts_on_the_cross_section": "In HSE06 the capture releases over three times its relaxation energy, where one vibration gives far too little, and other routes usually take over. An attractive centre often captures much faster through its hydrogen-like states.", "direct_multiphonon_cross_section_at_300_K_cm²": {"HSE06": "under 1e-24", "DD-r²SCAN": "under 1e-24", "HISS": "under 1e-24", "r²SCAN": "under 1e-24"}, "in_HSE06": {"coupling_eV_per_u½Å": 0.0044, "coupling_taken_at": "Re_Hf(0)", "Sommerfeld_factor_at_300_K": 15.0}}, "agreement_between_methods": {"the_level_lies": {"in the gap's upper half": "HSE06, DD-r²SCAN, HISS and r²SCAN"}, "the_lower_barrier_on_the_curves_is": {"the electron's": "HSE06, DD-r²SCAN, HISS and r²SCAN"}, "the_electron's_capture_is": {"inverted": "HSE06, DD-r²SCAN and HISS", "not inverted": "r²SCAN"}, "the_hole's_capture_is": {"inverted": "HSE06, DD-r²SCAN, HISS and r²SCAN"}, "range_of_λ_among_the_hybrids_as_percent_of_its_mean": 10}, "atoms_in_HSE06": {"orbital_that_takes_the_carrier": "By Löwdin's projections at x = 0.5 and one k-point, which can make like atoms differ, it has 76% on Re1 (mostly d), and 1% on the half of the atoms that is furthest from the defect.", "bonds_and_near_distances_that_change_most_Å_from_0_to_-1": ["O5–Re1 2.119 → 2.221", "O5–Hf1 2.248 → 2.169", "Hf2–O6 2.326 → 2.252", "O1–Re1 1.953 → 2.025", "O6–Re1 2.138 → 2.204", "O3–Re1 2.030 → 2.093"], "columns": "atom | place at x = 0, in Å from the defect's middle | move to x = 1, in Å | moments at x = 0 and 1, in μB | Bader charges likewise", "nearest_atoms": ["Re1 | 0.00 0.00 0.00 | -0.03 -0.02 0.00 | 2.33 1.62 | 2.33 1.88", "O1 | 1.67 1.00 0.09 | 0.03 0.01 0.01 | 0.11 0.04 | -1.28 -1.29", "O2 | 0.70 -0.77 1.69 | -0.03 0.00 0.03 | 0.08 0.07 | -1.28 -1.30", "O3 | 1.02 -1.51 -0.89 | 0.05 -0.03 -0.03 | 0.08 0.04 | -1.30 -1.31", "O4 | -1.10 1.44 1.01 | -0.04 0.05 0.02 | 0.06 0.03 | -1.35 -1.36", "O5 | -1.61 -1.17 0.73 | -0.11 -0.04 0.08 | 0.06 0.03 | -1.36 -1.38", "O6 | -0.72 1.26 -1.57 | 0.00 0.05 -0.05 | 0.06 0.04 | -1.36 -1.38", "O7 | -1.35 -1.28 -1.99 | 0.00 0.01 0.01 | 0.04 0.04 | -1.37 -1.37", "Hf1 | -2.74 0.33 1.98 | 0.02 0.00 -0.01 | 0.01 0.00 | 2.77 2.77", "Hf2 | 0.36 2.91 -2.80 | -0.01 -0.01 0.01 | 0.01 0.00 | 2.77 2.77"]}, "curves_in_HSE06": {"columns": "x | Q in u½Å | the cell's energy in eV above its own minimum, of Re_Hf(0) | of Re_Hf(-1). Brackets mark a point that the curve leaves out, as one charge's electrons are changing their state there or before it, and a dash one that wasn't obtained.", "points": ["-2.04 | -3.13 | 2.606 | –", "-1.51 | -2.32 | 1.406 | –", "-1.00 | -1.54 | 0.606 | (1.762)", "-0.49 | -0.75 | 0.144 | 1.137", "0.00 | 0.00 | 0.000 | 0.524", "0.25 | 0.38 | 0.036 | 0.296", "0.50 | 0.77 | 0.144 | 0.132", "0.75 | 1.15 | 0.322 | 0.033", "1.00 | 1.54 | 0.569 | 0.000", "1.51 | 2.33 | 1.286 | 0.140", "2.06 | 3.17 | 2.352 | 0.599", "2.63 | 4.04 | 3.756 | 1.398", "3.23 | 4.96 | 5.566 | 2.597"]}, "host_crystal": {"primitive_cell_Å": ["5.1136 0.0000 -0.0068", "0.0000 5.1816 0.0000", "-0.8647 0.0000 5.2237"], "supercell_matrix": [[-1, 2, -1], [1, 2, 1], [2, -1, -1]], "nearest_image_Å": 12.4, "means_over_directions_in_r²SCAN": {"optical_permittivity": 4.55, "static_permittivity": 17.6, "mean_longitudinal_optical_phonon_meV": 83}, "masses_of_one_band_and_valley_in_HSE06": {"electron": {"density_of_states": 1.6, "harmonic_mean": 1.3}, "hole": {"density_of_states": 3.1, "harmonic_mean": 2.7}}}, "run_times": ["HSE06 relaxation and search for lower electronic states in our DFT code, 3 runs (144 atoms): 36 to 77 s each on one H100.", "HSE06 in our DFT code: both charges' relaxations, the points of both curves, and the searches for lower electronic states (144 atoms): 389 s on one H100.", "HSE06 relaxation of the perfect supercell, and band edges in the primitive cell, in our DFT code (144 atoms): 19 s on one H200.", "HSE06 electron–phonon couplings with the band edges in our DFT code (144 atoms): 245 s on one H100.", "DD-r²SCAN in our DFT code: both charges' relaxations, the points of both curves, and the searches for lower electronic states (144 atoms): 531 s on one H100.", "DD-r²SCAN relaxation of the perfect supercell, and band edges in the primitive cell, in our DFT code (144 atoms): 17 s on one H200.", "HISS in our DFT code: both charges' relaxations, the points of both curves, and the searches for lower electronic states (144 atoms): 537 s on one H100.", "HISS relaxation of the perfect supercell, and band edges in the primitive cell, in our DFT code (144 atoms): 49 s on one H200.", "r²SCAN in our DFT code: both charges' relaxations, the points of both curves, and the searches for lower electronic states (144 atoms): 2,504 s on 32 vCPUs (AMD EPYC 9755).", "r²SCAN relaxation of the perfect supercell, and band edges in the primitive cell, in our DFT code (144 atoms): 20 s on 32 vCPUs (AMD EPYC)."]}